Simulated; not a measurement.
{"formula": "Zn3O(SO4)2", "space_group": "Cmcm", "property": "elastic stiffness", "method": {"name": "r²SCAN, from the stresses under small strains with the atoms relaxed, at 0 K", "program": "dft", "known_error": "In our tests of r²SCAN on semiconductors and insulators without moments, the bulk modulus was typically 6% from the measured one (167 crystals), and the shear modulus 4%, mostly too high (57)."}, "notes": ["The remaining notes are on the crystal's structure and ground state.", "The gap in r²SCAN is typically 20 to 30% too narrow, by our tests."], "caution": "Some of these results are doubtful; see the notes after them.", "values": {"bulk_modulus_GPa": null, "shear_modulus_GPa": null, "young_modulus_GPa": null, "poisson_ratio": null, "elastically_stable": null, "elastic_constants_GPa": null, "density_g_per_cm3": 3.88}, "structure": {"cell": {"a": 14.119, "b": 7.375, "c": 6.653}, "sites": [["Zn", "4a", 0, 0, 0], ["Zn", "8g", 0.121, 0.2591, 0.25], ["S", "8g", 0.1463, 0.6956, 0.25], ["O", "4c", 0, 0.1257, 0.25], ["O", "8g", 0.0996, 0.5176, 0.25], ["O", "8g", 0.2492, 0.6677, 0.25], ["O", "16h", 0.1158, 0.2001, 0.5702]], "relaxed_in": "r²SCAN", "starting_structure": "a calculated one from the Materials Cloud three-dimensional crystals database, as copied in the data set Massive Atomic Diversity"}, "ground_state": {"method": "r²SCAN", "program": "dft", "energy_above_hull_meV_per_atom": 7, "magnetic_order": "none"}, "notes_on_the_results": {"notes": ["A strain of about 1% moves atoms by up to 0.33 Å, too far for the stresses to be taken as linear in it, so there are no reliable elastic constants. The crystal is very soft along that motion, or unstable. Atoms of the site O3, counting that element's sites in the structure's order, move furthest, one of them roughly along b, under the strain ε₃ = −1%, ε₆ = +1.5% (x along a and y in the plane of a and b).", "A linear fit to the stresses all the same gives, in GPa, C₁₁ = 131, C₁₂ = 47.1, C₁₃ = 66.6, C₂₂ = 96.9, C₂₃ = 48.8, C₃₃ = 151, C₄₄ = 28.7, C₅₅ = 8.7, C₆₆ = 9.5 (atoms relaxed under strains of about 1%, x along a and y in the plane of a and b). Hill's mean of those gives a bulk modulus of 75.9 GPa and a shear modulus of 19.9 GPa. These numbers may be far off, and don't count as results."]}, "run_times": {"this_property": ["r²SCAN relaxation in a fixed cell for the elastic constants, 6 runs (28 atoms, 48 k-points): from 22 s (6 steps) to 65 s (12 steps) on 16 vCPUs (AMD EPYC), summing to 3.7 min."]}}